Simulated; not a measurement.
{"formula": "SrPd(PO4)2", "space_group": "P-3", "property": "elastic stiffness", "method": {"name": "r²SCAN, from the stresses under strains of about 1% with the atoms relaxed, at 0 K", "program": "dft", "known_error": "In our tests of r²SCAN on semiconductors and insulators without moments, the bulk modulus was typically 6% from the measured one (167 crystals), and the shear modulus 4%, mostly too high (57)."}, "notes": ["The constants are the independent ones, in Voigt's notation, with x along a and y in the plane of a and b.", "The first three moduli are a polycrystal's, as Hill's means of Reuss's and Voigt's bounds, and they give the sound speeds and the Debye temperature. The hydrostatic bulk modulus is a single crystal's, in the limit of zero pressure. The minimum conductivity is Cahill's estimate of what vibrations alone would carry in the same solid fully disordered, at high temperature, and isn't the crystal's.", "An elastically stable crystal can still have unstable vibrations.", "The remaining notes are on the crystal's structure and ground state.", "In our tests on compounds of Rh, Ir, Pd, Pt or Au with oxygen or a halogen, the gap in r²SCAN was typically 30 to 50% narrower than HSE06's, which may itself be too wide."], "caution": "The crystal's structure or ground state is in some doubt; see the notes after the results.", "structure": {"cell": {"a": 4.743, "c": 7.427}, "sites": [["Sr", "1a", 0, 0, 0], ["Pd", "1b", 0, 0, 0.5], ["P", "2d", "1/3", "2/3", 0.2698], ["O", "2d", "1/3", "2/3", 0.066], ["O", "6g", 0.037, 0.3401, 0.3311]], "relaxed_in": "r²SCAN", "starting_structure": "a calculated one from the Alexandria database"}, "values": {"bulk_modulus_GPa": 67.5, "shear_modulus_GPa": 46.4, "young_modulus_GPa": 113, "poisson_ratio": 0.22, "elastically_stable": true, "elastic_constants_GPa": {"C11": 141, "C12": 31.5, "C13": 44.8, "C33": 90.9, "C44": 52.8, "C14": 11.5, "C15": -6.2}, "density_g_per_cm3": 4.41, "hydrostatic_bulk_modulus_GPa": 66.6, "bulk_modulus_bounds_GPa": [66.6, 68.4], "shear_modulus_bounds_GPa": [43.9, 48.9], "universal_anisotropy_index": 0.6, "bulk_over_shear_modulus": 1.46, "young_moduli_along_x_y_z_GPa": [115, 115, 67.7], "linear_compressibilities_along_x_y_z_per_TPa": [3.94, 3.94, 7.12], "longitudinal_sound_speed_km_per_s": 5.42, "transverse_sound_speed_km_per_s": 3.24, "mean_sound_speed_km_per_s": 3.59, "debye_temperature_K": 466, "minimum_lattice_thermal_conductivity_W_per_m_K": 1.3}, "ground_state": {"method": "r²SCAN", "program": "dft", "energy_above_hull_meV_per_atom": 20, "magnetic_order": "none"}, "notes_on_the_results": {"notes": ["The remaining notes are on the crystal's structure and ground state.", "Another structure of this formula, one built by analogy with a form of SrSnP₂O₈, in space group C2/c, lies 16 meV per atom below the crystal."]}, "run_times": {"this_property": ["r²SCAN relaxation in a fixed cell for the elastic constants, 5 runs (12 atoms, 144 k-points): from 4 s (1 step) to 19 s (6 steps) on 16 vCPUs (AMD EPYC), summing to 62 s."]}}